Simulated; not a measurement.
{"conductor": "Mo (bcc)", "space_group": "Im-3m (229)", "shape": "a free-standing (110) film", "atoms_in_the_bare_cut's_repeat": "Mo8", "cover_on_the_upper_face": "F", "nominal_thickness_nm_at_r²SCAN's_lattice": 1.78, "series": ["The (110) films of Mo (bcc), with F on the upper face", "Covers on the 1.78 nm (110) film of Mo (bcc)"], "about": "The ballistic conductance counts the channels that are open along the current, with the atoms at rest. It's the most that this perfect periodic structure could pass, with ideal contacts, and isn't a resistivity: a real line conducts far less once it's longer than a mean free path, and roughness can scatter its surface's states most.", "method": "Plane-wave PAW DFT in VASP, in r²SCAN, PBEsol and RPBE, at 450 eV, with the datasets F and Mo_pv, about 13 Å of vacuum and no dipole correction. The structure is r²SCAN's, and in PBEsol and RPBE it's scaled evenly to that method's own bulk volume, without being relaxed again. The self-consistent run, which gives the work function, has a Gaussian smearing of 0.06 eV, and k-points that span 60 Å or more. In its fixed potential we took the bands and their slopes at 330 k-points in r²SCAN. Our own script then continued each level linearly across its cell of that mesh, found the chemical potential at 300 K, and averaged the number of open channels over the electrons' energies. The bulk's values are calculated likewise, along the same direction. The nominal thickness is that of a layer that holds the conductor's atoms at the bulk's mean volume for an atom. The adsorption energy is over the bare film and half of a molecule of F2, at 0 K and with no zero-point energy, so a negative one binds. 1 fΩ m² is 10⁻¹⁵ Ω m², and one quantum is 77.5 µS.", "structure_found_by": "It's a flat cut through the crystal. It keeps r²SCAN's bulk lattice along its plane, in the shortest repeat. PBEsol relaxed all its atoms, both as cut and from a shaken start with no symmetry. The shaken one ended no lower, to within 5 meV, so r²SCAN then relaxed the other. Longer repeats and other packings weren't searched, so it needn't be the lowest form, and a real film might reconstruct or break up. One F atom in each 2 of those repeats was then set on the upper face at 6 places in turn, and the whole film was shaken and relaxed in PBEsol. Those ended up to 0.42 eV apart, and r²SCAN relaxed the lowest, in any symmetry that it nearly had and that cost it no energy. Other coverages, other orders and starts beneath the face weren't tried. The cover has one atom in every 2 repeats of the bare film, or 7.1 per nm². It's perfectly ordered, so it changes the bands but scatters nothing. Its atoms lie 3.2 Å apart, in rows that are 4.5 Å apart and run at 55° to [1-1-1] and 0° to [001]. r²SCAN's relaxation has 0.1 eV of smearing, and k-points that span 40 Å or more. With those it also tried a start with parallel moments and one with mixed signs. No moment of 0.1 μB stayed that lowers the cell by 3 meV, so the final runs start with no spin.", "tests": "Our sums gave free electrons' exact conductance within 1% in one, two and three dimensions, but they can miscount at a node or a small gap, usually upwards, unless the mesh there is very fine. Several metals' bulk conductances are within about 1% of those that a second code, our DFT code, gave by another method, and CoSi's and CuAl2's within 3%. A finer mesh moved most tested bulks' by at most about 1%. In seven films, of Cu, Ru, Mo, NiAl, MoP, CoSi and NbAs, a cutoff of 600 eV, 5 Å more vacuum, denser k-points or a finer mesh for the bands moved r²SCAN's conductance by at most 1.1%, its excess energy by 0.4% and its work function by 0.03 eV (0.7%). ", "lab_check": "The conductance hasn't been checked against measurements. The work functions missed our check, on 24 clean faces of ten elements, in films of 1.5 nm or more, against Derry, Kern and Worth's recommended values (as arXiv:1902.07811 quotes them). On average r²SCAN's were 0.28 eV (5.9%) off, PBEsol's 0.20 eV (4.2%) and RPBE's 0.41 eV (8.7%), mostly too low, where our mark was 5%. Their changes between faces were 38 to 43% off, against a mark of 35%, though about 89% had the right sign.", "results": {"r²SCAN": {"ballistic_conductance_along": {"[1-1-1]": {"in_quanta_of_2e2_over_h_per_nm_of_width": 24.0, "per_area_of_the_cross_section_per_fOhm_m2": 1.04, "the_bulk's_per_fOhm_m2": 1.2, "over_the_bulk's": 0.865, "over_the_bare_film's": 0.802, "quanta_with_the_chemical_potential_shifted_by_eV": {"-0.2": 23.8, "-0.1": 24.0, "+0.1": 23.5, "+0.2": 25.0}, "conductivity_over_the_bulk's_if_all_states_had_one_lifetime": 0.629}, "[001]": {"in_quanta_of_2e2_over_h_per_nm_of_width": 24.1, "per_area_of_the_cross_section_per_fOhm_m2": 1.05, "the_bulk's_per_fOhm_m2": 1.23, "over_the_bulk's": 0.85, "over_the_bare_film's": 0.78, "quanta_with_the_chemical_potential_shifted_by_eV": {"-0.2": 23.7, "-0.1": 24.2, "+0.1": 23.2, "+0.2": 24.0}, "conductivity_over_the_bulk's_if_all_states_had_one_lifetime": 0.669}}, "density_of_states_at_the_chemical_potential_per_eV_and_atom_of_the_conductor": 0.653, "the_bulk's_density_of_states": 0.543, "mean_of_the_two_faces'_work_functions_eV": 4.91, "adsorption_energy_eV_per_atom": -4.29}, "PBEsol": {"lengths_scaled_by": 0.992, "ballistic_conductance_along": {"[1-1-1]": {"in_quanta_of_2e2_over_h_per_nm_of_width": 25.0, "per_area_of_the_cross_section_per_fOhm_m2": 1.09, "the_bulk's_per_fOhm_m2": 1.29, "over_the_bulk's": 0.848, "over_the_bare_film's": 0.792, "quanta_with_the_chemical_potential_shifted_by_eV": {"-0.2": 24.7, "-0.1": 24.9, "+0.1": 25.0, "+0.2": 26.8}, "conductivity_over_the_bulk's_if_all_states_had_one_lifetime": 0.621}, "[001]": {"in_quanta_of_2e2_over_h_per_nm_of_width": 25.2, "per_area_of_the_cross_section_per_fOhm_m2": 1.1, "the_bulk's_per_fOhm_m2": 1.31, "over_the_bulk's": 0.841, "over_the_bare_film's": 0.783, "quanta_with_the_chemical_potential_shifted_by_eV": {"-0.2": 24.5, "-0.1": 25.1, "+0.1": 24.7, "+0.2": 25.6}, "conductivity_over_the_bulk's_if_all_states_had_one_lifetime": 0.661}}, "density_of_states_at_the_chemical_potential_per_eV_and_atom_of_the_conductor": 0.699, "the_bulk's_density_of_states": 0.584, "mean_of_the_two_faces'_work_functions_eV": 4.93, "adsorption_energy_eV_per_atom": -4.06}, "RPBE": {"lengths_scaled_by": 1.0062, "ballistic_conductance_along": {"[1-1-1]": {"in_quanta_of_2e2_over_h_per_nm_of_width": 24.0, "per_area_of_the_cross_section_per_fOhm_m2": 1.04, "the_bulk's_per_fOhm_m2": 1.22, "over_the_bulk's": 0.849, "over_the_bare_film's": 0.786, "quanta_with_the_chemical_potential_shifted_by_eV": {"-0.2": 23.9, "-0.1": 23.9, "+0.1": 24.4, "+0.2": 26.1}, "conductivity_over_the_bulk's_if_all_states_had_one_lifetime": 0.621}, "[001]": {"in_quanta_of_2e2_over_h_per_nm_of_width": 24.3, "per_area_of_the_cross_section_per_fOhm_m2": 1.05, "the_bulk's_per_fOhm_m2": 1.25, "over_the_bulk's": 0.84, "over_the_bare_film's": 0.778, "quanta_with_the_chemical_potential_shifted_by_eV": {"-0.2": 23.7, "-0.1": 24.3, "+0.1": 23.8, "+0.2": 25.0}, "conductivity_over_the_bulk's_if_all_states_had_one_lifetime": 0.665}}, "density_of_states_at_the_chemical_potential_per_eV_and_atom_of_the_conductor": 0.722, "the_bulk's_density_of_states": 0.602, "mean_of_the_two_faces'_work_functions_eV": 4.71, "adsorption_energy_eV_per_atom": -3.79}}, "agreement_on_the_conductance_per_area": {"[1-1-1]": {"range_across_methods_as_percent_of_their_mean": 5, "it_is": "below the bulk's in every method"}, "[001]": {"range_across_methods_as_percent_of_their_mean": 5, "it_is": "below the bulk's in every method"}}, "inside_the_film": {"about": "In r²SCAN. The shares of the conductance along [1-1-1] weigh each state by its projections on the atoms' spheres, which favour d orbitals.", "layers": 8, "spacings_of_the_top_layers_in_the_bulk_and_here_A": [[2.23, 2.182], [2.23, 2.243], [2.23, 2.231]], "the_cover": {"atoms_per_nm2": 7.1, "height_over_the_conductor's_highest_atom_A": 1.54, "bonds_within_1.25_times_its_shortest_A": {"Mo": [2.1, 2.13]}, "percent_of_the_conductance": 0.6}, "percent_of_the_conductance_by_layer_from_the_top": [["Mo2", 14.4], ["Mo2", 9.6], ["Mo2", 10.6], ["Mo2", 10.7], ["Mo2", 11.3], ["Mo2", 11.4], ["Mo2", 10.6], ["Mo2", 20.7]]}, "structure_in_r²SCAN": {"repeat_A": [[1.821, 2.5753, 0.0], [-3.642, 2.5753, 0.0]], "currents'_directions": {"[1-1-1]": [1.0, 0.0, 0.0], "[001]": [0.577, 0.816, 0.0]}, "atoms_A": [["Mo", 0.909, 1.318, 7.571], ["Mo", 0.001, 0.029, 9.697], ["Mo", 0.91, 1.317, 11.942], ["Mo", 0.008, 0.028, 14.175], ["Mo", 0.912, 1.317, 16.404], ["Mo", 0.016, 0.028, 18.633], ["Mo", 0.918, 1.333, 20.879], ["Mo", 0.187, 0.016, 23.069], ["Mo", 0.0, 3.891, 7.572], ["Mo", -0.911, 2.606, 9.697], ["Mo", 0.004, 3.891, 11.943], ["Mo", -0.91, 2.605, 14.175], ["Mo", 0.012, 3.889, 16.403], ["Mo", -0.909, 2.603, 18.635], ["Mo", 0.011, 3.865, 20.874], ["Mo", -1.053, 2.607, 23.049], ["F", -0.326, 1.396, 24.605]]}, "run_times": ["r²SCAN relaxation of a bulk crystal, in VASP, 2 runs (1 atoms): 13 to 24 s each on 16 vCPUs (AMD EPYC).", "r²SCAN bands of a bulk crystal, in VASP (1 atoms): 185 s on 16 vCPUs (AMD EPYC).", "PBEsol relaxation of a bulk crystal, in VASP, 2 runs (1 atoms): 6 to 12 s each on 16 vCPUs (AMD EPYC).", "PBEsol bands of a bulk crystal, in VASP (1 atoms): 104 s on 16 vCPUs (AMD EPYC).", "RPBE relaxation of a bulk crystal, in VASP, 2 runs (1 atoms): 9 to 10 s each on 16 vCPUs (AMD EPYC).", "RPBE bands of a bulk crystal, in VASP (1 atoms): 79 s on 16 vCPUs (AMD EPYC).", "PBEsol relaxation of a film, in VASP, 9 runs (8 to 17 atoms): 245 to 4,135 s each on 16 vCPUs (AMD EPYC).", "r²SCAN relaxation of a film, in VASP, 2 runs (8 to 17 atoms): 647 to 5,399 s each on 16 vCPUs (AMD EPYC, Intel Xeon).", "r²SCAN single point of a film, in VASP, 5 runs (8 to 17 atoms): 338 to 4,358 s each on 16 vCPUs (AMD EPYC, Intel Xeon).", "r²SCAN bands of a film, in VASP, 2 runs (8 to 17 atoms): 948 to 6,448 s each on 16 vCPUs (AMD EPYC, Intel Xeon).", "r²SCAN single point of a bulk crystal, in VASP (1 atoms): 61 s on 16 vCPUs (AMD EPYC).", "PBEsol bands of a film, in VASP, 2 runs (8 to 17 atoms): 499 to 4,321 s each on 16 vCPUs (AMD EPYC).", "PBEsol single point of a bulk crystal, in VASP (1 atoms): 27 s on 16 vCPUs (AMD EPYC).", "RPBE bands of a film, in VASP, 2 runs (8 to 17 atoms): 478 to 4,104 s each on 16 vCPUs (AMD EPYC, Intel Xeon).", "RPBE single point of a bulk crystal, in VASP (1 atoms): 32 s on 16 vCPUs (AMD EPYC).", "r²SCAN relaxation of a molecule, in VASP, 2 runs (2 atoms): 22 to 31 s each on 16 vCPUs (AMD EPYC).", "r²SCAN single point of a molecule, in VASP (2 atoms): 42 s on 16 vCPUs (AMD EPYC).", "PBEsol single point of a film, in VASP (8 atoms): 159 s on 16 vCPUs (Intel Xeon).", "PBEsol relaxation of a molecule, in VASP, 2 runs (2 atoms): 6 to 47 s each on 16 vCPUs (AMD EPYC).", "PBEsol single point of a molecule, in VASP (2 atoms): 12 s on 16 vCPUs (AMD EPYC).", "RPBE single point of a film, in VASP (8 atoms): 243 s on 16 vCPUs (Intel Xeon).", "RPBE relaxation of a molecule, in VASP, 2 runs (2 atoms): 8 to 17 s each on 16 vCPUs (AMD EPYC).", "RPBE single point of a molecule, in VASP (2 atoms): 12 s on 16 vCPUs (AMD EPYC)."]}